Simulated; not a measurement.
{"formula": "K4PbO4", "space_group": "P-1", "property": "lattice thermal conductivity", "of": {"temperature_K": 600}, "method": {"name": "the phonons' Boltzmann equation with three-phonon, four-phonon and isotope scattering, and wave-like tunnelling between branches, on forces from r²SCAN", "program": "The DFT code, phono3py 4.13 and FourPhonon 1.3, with our own scripts for the force constants", "known_error": "In our tests near 300 K, some in PBEsol, crystals that were too anharmonic for this method or had imaginary modes came out at 0.3 to 4 times the measured value."}, "notes": ["An element's sites are numbered in the order in which the structure lists them.", "Wavevectors q are in the reciprocal axes of the conventional cell.", "The vibrations are calculated without spin–orbit coupling, which can shift them with such heavy atoms.", "The remaining notes are on the crystal's structure and ground state.", "The gap in r²SCAN is typically 20 to 30% too narrow, by our tests."], "caution": "Some of these results are doubtful; see the notes after them.", "structure": {"cell": {"a": 6.586, "b": 6.578, "c": 9.886, "alpha": 71.59, "beta": 79.6, "gamma": 67.54}, "sites": [["K", "2i", 0.2282, 0.4565, 0.1109], ["K", "2i", 0.2446, 0.2593, 0.5224], ["K", "2i", 0.2537, 0.9126, 0.3249], ["K", "2i", 0.2728, 0.0136, 0.9379], ["Pb", "2i", 0.2824, 0.6529, 0.7449], ["O", "2i", 0.0256, 0.7978, 0.8825], ["O", "2i", 0.1321, 0.6587, 0.5762], ["O", "2i", 0.4766, 0.8581, 0.6941], ["O", "2i", 0.4779, 0.3312, 0.8609]], "relaxed_in": "r²SCAN", "starting_structure": "a measured one from the Crystallography Open Database"}, "values": {"conductivity_W_per_m_K": null}, "ground_state": {"method": "r²SCAN", "program": "dft", "energy_above_hull_meV_per_atom": 0, "magnetic_order": "none"}, "notes_on_the_results": {"notes": ["The conductivity isn't settled, since in displacements as large as thermal motion's at 600 K the cubic forces are 35.3% of the harmonic ones, and we trust force constants of the lattice at rest only up to 30%. The fitted force constants give no imaginary phonon.", "Its phonons' widths are on average 14.3% of their frequencies, where we trust this perturbation theory only up to 8%. The solution itself came to 0.76 W/(m K), as a mean over directions. That and the figures below may be far off, and count as no values. In our tests, crystals that were too anharmonic mostly came out at 0.4 to 0.9 times their measured conductivities, but CuI at 4 times. The force constants were fitted to the forces in 142 randomly displaced supercells, with Born charges found by perturbation theory with r²SCAN.", "By direction, the solution came to 0.81 W/(m K) along a, 0.75 along b and 0.69 along c, and its principal values are 0.67, 0.75 and 0.87. The lowest lies 20° from the normal to a and b.", "The heat capacity is 1.93 MJ/(m³ K). In displacements as large as classical thermal motion's, the cubic forces are 35% of the harmonic ones. The strongest bonds set that figure, which says little of a loosely held atom. Over all the modes, most of which carry little heat, the phonons' widths are on average 14.3% of their frequencies. Four-phonon collisions make 25% of the scattering of those that carry the heat.", "Half of the heat is carried by phonons below 33 cm⁻¹, and nine tenths below 121, in a spectrum that reaches 578 and whose widest gap runs from 316 to 497. Half is carried by free paths of over 6.6 nm, in modes that hold 0.68% of the heat capacity. Half is carried by phonons that are faster than 1.8 km/s, and half by those that live longer than 3.1 ps. These medians follow whichever modes still carry the heat, so more scattering can raise them.", "By frequency, in steps of 20 cm⁻¹ from zero, the shares of the heat are 20, 42, 15, 5, 3, 3, 3, 2 and 1%, with 5% above 180. By branch, counted from the lowest at each wavevector, the first 6 carry 23, 29, 22, 3, 3 and 2%, and the other 48 together 19%.", "These are the 8 modes with the largest shares of the heat on this mesh of 405 wavevectors, each with its number of equivalent wavevectors, its frequency, speed and lifetime, and their joint share: branch 3 at q = (1/9, 0, 0), ×2, 24 cm⁻¹, 3.9 km/s, 9.2 ps, 3.5%; branch 3 at q = (0, 1/9, 0), ×2, 24 cm⁻¹, 3.6 km/s, 9.2 ps, 3.0%; branch 2 at q = (1/9, 1/9, 0), ×2, 14 cm⁻¹, 2.0 km/s, 22 ps, 2.3%; branch 1 at q = (1/9, 1/9, 0), ×2, 14 cm⁻¹, 1.9 km/s, 22 ps, 2.1%; branch 3 at q = (0, 0, 1/5), ×2, 25 cm⁻¹, 3.5 km/s, 5.3 ps, 2.0%; branch 2 at q = (0, 1/9, 0), ×2, 14 cm⁻¹, 2.1 km/s, 17 ps, 1.9%; branch 2 at q = (1/9, 0, 0), ×2, 13 cm⁻¹, 2.1 km/s, 15 ps, 1.6%; branch 3 at q = (1/9, 1/9, 0), ×2, 27 cm⁻¹, 3.7 km/s, 4.5 ps, 1.5%. The modes nearest Γ also stand for the longer waves that the mesh misses, so their shares, and those of the lowest frequencies, depend on the mesh. The four-phonon rates are sampled at random, so the lifetime and share of a mode that is scattered mostly that way can be far off.", "It would be 19% higher without four-phonon scattering, the same with one isotope of each element, and the same by relaxation times, which treat every collision as resisting the flow. Tunnelling between modes gives 51% of it, or 0.39 W/(m K), which is left out of the shares of the heat above. Our own correction for the longest sound waves, which phono3py's mesh samples poorly, gives 7% of the conductivity. In grains of 100 nm, whose walls scatter every phonon, it is 0.72 W/(m K), or 95% as much. That includes 0.39 W/(m K) of tunnelling, which was calculated again with the walls' scattering added to the modes' widths. Of the heat in those grains, tunnelling aside, half is carried below 36 cm⁻¹ and nine tenths below 128, and the lowest three branches carry 71%. With tunnelling, the conductivity within such a grain is 0.76 W/(m K) along a, 0.71 along b and 0.67 along c. Tunnelling isn't calculated again for the mean values without four-phonon scattering and with one isotope of each element, but is held at 0.39 W/(m K).", "By the fitted force constants, the lowest optical mode at Γ is 49 cm⁻¹, with 67% of its kinetic energy on K (44% on K3 and 19% on K2), 22% on O (14% on O2) and 11% on Pb; and the lowest mode of the waves that double the cell, at q = (0, 0, 1/2), is 26 cm⁻¹, with 44% of its kinetic energy on K (15% on K3 and 13% on K1), 42% on Pb and 14% on O. Under 40 cm⁻¹ the fit can be off by tens of cm⁻¹, and can hide a weak instability. A mode can be low because its atoms are heavy, so these shares needn't show which atom is held most loosely.", "At 600 K its phonons are strongly damped. Heat then also shifts their frequencies, which is left out, and can change the value by a third or more.", "A separate calculation of its harmonic spectrum, by frozen waves, found no imaginary mode at its own wavevectors."]}, "run_times": {"this_property": ["Drawing of randomly displaced supercells: 4 s on 4 vCPUs (AMD EPYC).", "r²SCAN single point, 96 runs: from 7 s (90 atoms, 2 k-points) to 31 s (90 atoms, 4 k-points) on 16 vCPUs (AMD EPYC), summing to 23 min.", "r²SCAN single point, 50 runs: from 14 s (54 atoms, 2 k-points) to 25 s (72 atoms, 2 k-points) on 4 vCPUs (AMD EPYC), summing to 18 min.", "r²SCAN DFPT permittivity and Born charges with their ground state (18 atoms, 48 k-points, further k-points of its own for the field's response): 30 s on 16 vCPUs (AMD EPYC).", "phono3py and FourPhonon, phonon Boltzmann transport with three-phonon scattering and randomly sampled four-phonon processes, after a fit of force constants to given forces (18 atoms, 405 three-phonon q-points): 14 min on 16 vCPUs (AMD EPYC).", "Together these used 11 vCPU-hours."]}}